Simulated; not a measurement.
{"formula": "Ba3Pd4Si4", "space_group": "Immm", "property": "electric field gradients and quadrupole couplings", "method": {"name": "r²SCAN", "program": "our DFT code", "known_error": "In our tests on 74 crystals, 83 quadrupole couplings of various elements lay typically 10% from the measured ones, and within 25% four times in five, though small ones can be far off."}, "notes": ["The gradients are for atoms at rest. Vzz is the tensor's principal value of largest size. A coupling is the size of eQVzz/h, for the isotope's tabulated quadrupole moment Q (Stone, IAEA, INDC(NDS)-0833, 2021). A site's number counts its element's sites in the structure's order."], "caution": "Some of these results are doubtful; see the notes after them.", "structure": {"cell": {"a": 4.379, "b": 4.651, "c": 24.684}, "sites": [["Ba", "2a", 0, 0, 0], ["Ba", "4j", 0.5, 0, 0.1456], ["Pd", "4i", 0, 0, 0.2479], ["Pd", "4j", 0.5, 0, 0.398], ["Si", "4i", 0, 0, 0.4525], ["Si", "4j", 0.5, 0, 0.2942]], "relaxed_in": "r²SCAN", "starting_structure": "a calculated one from the Alexandria database"}, "values": {"sites": {"Ba1": {"Vzz_1e21_V_per_m2": 12.0, "asymmetry": 0.75, "Vzz_axis": "along c", "isotope": "137Ba", "quadrupole_coupling_size_MHz": 68.5, "highest_NQR_line_MHz": 37.3}, "Ba2": {"Vzz_1e21_V_per_m2": 7.4, "asymmetry": 0.73, "Vzz_axis": "along a", "isotope": "137Ba", "quadrupole_coupling_size_MHz": 42.2, "highest_NQR_line_MHz": 22.9}, "Pd1": {"Vzz_1e21_V_per_m2": 7.68, "asymmetry": 0.02, "isotope": "105Pd", "quadrupole_coupling_size_MHz": 123, "highest_NQR_line_MHz": 36.8}, "Pd2": {"Vzz_1e21_V_per_m2": 16.2, "asymmetry": 0.1, "isotope": "105Pd", "quadrupole_coupling_size_MHz": 259, "highest_NQR_line_MHz": 77.5}, "Si1": {"Vzz_1e21_V_per_m2": -1.18, "asymmetry": 0.89}, "Si2": {"Vzz_1e21_V_per_m2": -1.31, "asymmetry": 0.5}}}, "ground_state": {"method": "r²SCAN", "program": "our DFT code", "energy_above_hull_meV_per_atom": 107, "magnetic_order": "none"}, "notes_on_the_results": {"notes": ["The gradient at Pd1 and Pd2 is what is left of large parts that cancel. In our repeats of gradients over 0.3 × 10²¹ V/m² that passed our other checks, our DFT code's and VASP's sizes differed by over a quarter at 3 of 36 sites of Pd and 12 of 55 of Pt.", "At Pd1, Pd2, Si1 and Si2, a coarser mesh of k-points may change the gradient by up to a quarter, or by 0.04 × 10²¹ V/m² where it is small.", "Where the asymmetry is near 1, Vzz's sign and axis say little."]}, "run_times": {"this_property": ["Our DFT code, r²SCAN single point with electric field gradients, 2 runs (11 atoms): 6 s (432 k-points) and 28 s (800 k-points) on 16 vCPUs."]}}